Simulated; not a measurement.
{"formula": "Ag2CuCdBr6", "space_group": "P1", "property": "refractive index and optical absorption", "method": {"name": "r²SCAN+rVV10 by independent particles, moved to HSE06's gap, without excitons, local fields, phonons or spin–orbit coupling", "program": "dft", "known_error": "We have no test on magnets, and in our tests on 54 other crystals with direct gaps over 1.2 eV, it missed the refractive index measured below the gap by 3% on average."}, "notes": ["The onsets share the error of HSE06's gap. In our tests on 44 magnetic insulators of 3d metals, HSE06 missed the measured gap, mostly an edge of absorption, by 0.7 eV on average, and was usually too wide.", "The remaining notes are on the crystal's structure and ground state.", "r²SCAN binds monovalent Cu in halides too weakly against divalent Cu and the metal, by 0.3 to 0.5 eV for each Cu atom in our tests against measurement. So it makes the real CuCl, CuBr and CuI unstable, and halides with less Cu too stable.", "Without a U, the gap in r²SCAN+rVV10 of a compound with moments on an open d shell can be several times too narrow.", "r²SCAN+rVV10 can choose the wrong magnetic order, or give one to a crystal that really has none."], "caution": "Some of these results are doubtful; see the notes after them.", "values": {"refractive_index_at_long_wavelengths": 2.57, "electronic_permittivity": 6.62, "refractive_index_at_589_nm": 1.94, "refractive_index_at_589_nm_by_polarisation": {"at 29° from a": 1.85, "at 32° from c": 1.98, "at 53° from b": 2.1}, "birefringence_at_long_wavelengths": 0.71, "birefringence_at_589_nm": 0.254, "abbe_number": null, "onset_of_direct_absorption_at_1_per_μm_eV": 1.3, "onset_above_band_gap_eV": 0.12, "onset_of_direct_absorption_at_10_per_μm_eV": 1.32, "direct_absorption_at_589_nm_per_μm": 18, "efficiency_of_an_ideal_solar_cell_0.5_μm_thick_by_direct_absorption_percent": 29.1}, "structure": {"cell": {"a": 6.818, "b": 6.844, "c": 7.183, "alpha": 62.46, "beta": 89.92, "gamma": 63.72}, "sites": [["Ag", "1a", 0, 0, 0], ["Ag", "1a", 0.4813, 0.0255, 0.5002], ["Cu", "1a", 0.191, 0.5962, 0.5993], ["Cd", "1a", 0.6868, 0.6024, 0.1007], ["Br", "1a", 0.0865, 0.4833, 0.348], ["Br", "1a", 0.2856, 0.746, 0.8204], ["Br", "1a", 0.4131, 0.7541, 0.3523], ["Br", "1a", 0.5828, 0.0891, 0.8421], ["Br", "1a", 0.7973, 0.118, 0.3197], ["Br", "1a", 0.949, 0.4713, 0.8221]], "relaxed_in": "r²SCAN+rVV10", "starting_structure": "a calculated one from the Alexandria database"}, "ground_state": {"method": "r²SCAN+rVV10", "program": "dft", "energy_above_hull_meV_per_atom": 59, "magnetic_order": "antiferromagnetic"}, "notes_on_the_results": {"notes": ["Every transition is moved up by 0.92 eV, which makes the least direct gap 1.30 eV, as in HSE06. The band gap in HSE06 is 1.18 eV, and without phonons nothing is absorbed between the two.", "The transition across r²SCAN+rVV10's least direct gap is weak: its Kane energy 2|p|²/m is 0.04 eV, as a mean over polarisations. The first transition at that point whose mean Kane energy is 1 eV or more lies 2.97 eV higher. But absorption is strong just above that gap, so the transition across the least direct gap doesn't describe the edge.", "The polarisations' onsets lie close together: their spread, from where one reaches 1 per μm to where all do, is 0.01 eV.", "Up to 8 eV, the mean ε₂, smoothed by 0.1 eV, has a peak of 9.1 at 1.4 eV.", "Light of 589 nm lies above the direct gap, so the index there is the real part of a complex one, which we haven't tested and which can change fast with the wavelength. The mean index doesn't rise from 656 nm to 486, where it is 1.97 and 1.88, so it has no Abbe number.", "Sunlight (AM1.5G) offers 41.0 mA/cm² above the band gap of 1.18 eV, of which a film 500 nm thick on a mirror, with no reflection at its front, absorbs 35.9 by direct transitions. With only the radiative loss of a perfect absorber with that gap, a film's efficiency would be 29.1%. That is as uncertain as the absorption near the edge.", "The shift exceeds the gap that it corrects, so the strength of the absorption near the edge is uncertain. Where that absorption is strong, the index is uncertain too, even at long wavelengths. In a magnet one shift for all transitions is crude, and those within an ion's own shell, which colour many such crystals, are missing."]}, "run_times": {"this_property": ["HSE06 single point with band energies (20 atoms, 18 k-points, bands at 10 k-points, spin-polarised): 60 s on 32 vCPUs (AMD EPYC).", "r²SCAN+rVV10 single point with independent-particle optics (20 atoms, 192 k-points, 96-point k-mesh for the optics, 212 bands, k·p interpolation between the k-points, spin-polarised): 2.4 min on 16 vCPUs (AMD EPYC).", "r²SCAN+rVV10 single point with independent-particle optics (20 atoms, 192 k-points, 1 k-point for the optics, 26 empty bands, spin-polarised): 2.0 min on 16 vCPUs (AMD EPYC).", "Together these used 1.7 vCPU-hours."]}}